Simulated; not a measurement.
{"formula": "KNa5H6", "space_group": "C2/m", "property": "effective masses", "method": {"name": "r²SCAN without spin–orbit coupling or phonons, as the bare bands' conductivity masses, averaged over each edge's carriers at 300 K", "program": "The DFT code and BoltzTraP2 26.3.1", "known_error": "In our tests against HSE06 with spin–orbit coupling, r²SCAN's mean masses were 8% off for the electrons of 12 semiconductors and 13% off for the holes of nine, which were mostly too light."}, "notes": ["A carrier's mass is the harmonic mean over directions.", "The distance to the next band is the least at one k-point, among the states within 0.1 eV of the edge.", "Coordinates of k are in the reciprocal axes of the conventional cell.", "The remaining notes are on the crystal's structure and ground state.", "The gap in r²SCAN is typically 20 to 30% too narrow, by our tests."], "values": {"electron_mass_mₑ": 0.55, "electron_masses_by_direction_mₑ": {"at 13° from the normal to the ab plane": 0.33, "at 13° from a": 0.6, "along b": 1.3}, "electron_density_of_states_mass_mₑ": 0.85, "effective_density_of_conduction_states_at_300_K_per_cm3": 2e+19, "conduction_bottom_at": "Γ", "distance_to_the_next_conduction_band_eV": 0.87, "hole_mass_mₑ": 2.7, "hole_masses_by_direction_mₑ": {"at 16° from c": 2.1, "at 16° from the normal to the bc plane": 2.8, "along b": 3.5}, "hole_density_of_states_mass_mₑ": 6.0, "effective_density_of_valence_states_at_300_K_per_cm3": 3.7e+20, "valence_top_at": "near k = (0.16, 0, 0.22)", "distance_to_the_next_valence_band_eV": 0.0}, "structure": {"cell": {"a": 6.078, "b": 10.552, "c": 6.053, "beta": 109.4}, "sites": [["K", "2a", 0, 0, 0], ["Na", "2d", 0, 0.5, 0.5], ["Na", "4g", 0, 0.3324, 0], ["Na", "4h", 0, 0.1719, 0.5], ["H", "4i", 0.2659, 0, 0.7317], ["H", "8j", 0.2353, 0.3216, 0.7449]], "relaxed_in": "r²SCAN", "starting_structure": "a calculated one from the Alexandria database"}, "ground_state": {"method": "r²SCAN", "program": "dft", "energy_above_hull_meV_per_atom": 24, "magnetic_order": "none"}, "run_times": {"this_property": ["r²SCAN single point with band energies, 5 runs (12 atoms, 60 k-points): from 6 s (bands at 94 k-points) to 9 s (bands at 320 k-points) on 16 vCPUs (Intel Xeon), summing to 39 s.", "r²SCAN single point with band energies (12 atoms, 60 k-points, bands at 1 k-point): 7 s on 4 vCPUs (Intel Xeon).", "BoltzTraP2, band interpolation and Boltzmann transport (12 atoms, 4 bands, 615 irreducible k-points): 7 s on 4 vCPUs (AMD EPYC).", "Together these used 11 vCPU-minutes."]}}